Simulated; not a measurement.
{"material": "amorphous Hf₀.₆Al₀.₄O₁.₈ on GaSb", "family": "amorphous insulators on silicon, germanium and other cubic channels", "design": {"channel": "GaSb", "host": "Hf", "guest": "Al", "share": 0.4, "nitrogen": 0}, "what": "one cell of amorphous Hf₀.₆Al₀.₄O₁.₈", "formula": "Al16Hf24O72", "method": "Quenched from the melt with the learned potential PET-MAD, which also gave the vibrations, and relaxed with its cell in r²SCAN (our DFT code). The gap with vibrations is from one snapshot, so its difference from the gap at rest is noisy. A gap is at Γ. It passes over one filled level for every 20 anions, and up to as many empty ones that are spread over fewer than ten atoms. The optical permittivity is from r²SCAN in VASP.", "check_against_measurements": {"summary": "This method failed its check, against internal photoemission from one group on 12 channels and photoemission from seven groups on silicon. Between channels, a change in the insulator's conduction edge over the channel's valence edge was 0.68 eV off (root mean square), where 0.5 was allowed and predicting no change gives 0.70. A change of insulator was 0.69 eV off for electrons, against 0.64, and 0.87 for holes, against 0.92. Without silica, both were about twice as far off as predicting no change. Against internal photoemission, the conduction edges of insulators other than silica lay 0.5 eV too low on silicon, on average, and 0.5 eV too high on germanium. Barriers for holes were 0.7 eV too high on average, and Al₂O₃'s and HfO₂'s on silicon 0.9 to 2.3 eV too high. Nine of the alloy channels weren't compared, SiGe among them. The channel's gap, which the barrier for electrons subtracts, is unchecked, as are the density, the permittivity and the bonds.", "properties": {}}, "caveats": ["By our own rule, a cell is partly crystallised if its cations' strongest Bragg peak is over half a perfect crystal's. Glassy ones have 0.15 to 0.4 of it, and some lie between.", "The hybrid's gaps of these glasses can miss those of real films by about 2 eV either way. Silica's is 9.9 eV against a measured 8.9 (Afanas'ev and Stesmans, 2000)."], "quench_ps": 13.8, "partly_crystallised": false, "density_g_cm3": 6.801, "optical_permittivity_zz": 3.434, "gap_ev": {"r2scan": 4.481, "hse06": 5.601, "dielectric_dependent_pbe0": 6.763, "dielectric_dependent_pbe0_with_vibrations": 6.366}, "cations": {"Al": {"anions_around": 4.5, "median_bond_angstrom": 1.811}, "Hf": {"anions_around": 6.375, "median_bond_angstrom": 2.112}}, "largest_force_left_ev_angstrom": 0.029, "structure_from_learned_potential": {"lattice_angstrom": [[11.352, 0.0, 0.0], [0.0, 11.352, 0.0], [0.0, 0.0, 11.352]], "sites_fractional": [["O", 0.2183, 0.1777, 0.6095], ["O", 0.8894, 0.265, 0.6907], ["O", 0.4247, 0.6225, 0.8361], ["O", 0.7639, 0.8649, 0.9996], ["Hf", 0.9688, 0.4248, 0.6942], ["Hf", 0.7665, 0.3808, 0.2925], ["Al", 0.4238, 0.8182, 0.0874], ["Hf", 0.7494, 0.505, 0.9606], ["O", 0.6506, 0.2658, 0.2433], ["O", 0.3419, 0.4888, 0.5301], ["O", 0.7884, 0.8398, 0.2544], ["Hf", 0.5047, 0.7701, 0.8096], ["O", 0.4137, 0.4052, 0.1955], ["O", 0.5492, 0.1715, 0.7437], ["O", 0.3092, 0.9199, 0.0647], ["Hf", 0.2452, 0.3915, 0.1693], ["Al", 0.77, 0.785, 0.8572], ["O", 0.7863, 0.0749, 0.7101], ["O", 0.2101, 0.72, 0.9206], ["Al", 0.2157, 0.4185, 0.8376], ["O", 0.4318, 0.6204, 0.3066], ["Al", 0.9351, 0.8317, 0.2976], ["O", 0.536, 0.0708, 0.3506], ["Hf", 0.5759, 0.3009, 0.8786], ["O", 0.4899, 0.099, 0.09], ["O", 0.755, 0.3377, 0.8906], ["Hf", 0.2957, 0.6264, 0.4238], ["O", 0.8123, 0.5031, 0.7523], ["O", 0.5698, 0.434, 0.7521], ["O", 0.0707, 0.8049, 0.602], ["O", 0.24, 0.2325, 0.1065], ["O", 0.1526, 0.0509, 0.9783], ["O", 0.0187, 0.6029, 0.6766], ["Al", 0.0067, 0.0737, 0.0193], ["O", 0.6542, 0.9041, 0.8152], ["O", 0.5186, 0.8463, 0.2028], ["O", 0.6497, 0.5039, 0.2878], ["O", 0.4213, 0.2593, 0.5258], ["O", 0.0626, 0.4049, 0.1775], ["Hf", 0.5263, 0.5303, 0.1653], ["Hf", 0.0661, 0.5908, 0.2589], ["Hf", 0.3737, 0.1764, 0.7231], ["O", 0.9625, 0.0263, 0.1553], ["Hf", 0.8418, 0.1555, 0.5444], ["O", 0.9356, 0.755, 0.4324], ["O", 0.2332, 0.5466, 0.7519], ["O", 0.6754, 0.6226, 0.0894], ["O", 0.3235, 0.837, 0.7563], ["Hf", 0.4123, 0.5165, 0.6963], ["O", 0.4092, 0.2422, 0.91], ["Hf", 0.9115, 0.7182, 0.6008], ["Al", 0.948, 0.3221, 0.1117], ["Hf", 0.3277, 0.1202, 0.0158], ["O", 0.1515, 0.7218, 0.366], ["O", 0.0755, 0.3792, 0.5482], ["O", 0.8383, 0.3126, 0.4511], ["O", 0.9896, 0.0404, 0.6274], ["Hf", 0.6836, 0.9454, 0.3514], ["Al", 0.579, 0.1369, 0.2136], ["O", 0.9522, 0.2224, 0.9953], ["Hf", 0.2587, 0.3306, 0.511], ["Hf", 0.2284, 0.9041, 0.9035], ["O", 0.2018, 0.2841, 0.3526], ["Al", 0.098, 0.8438, 0.4534], ["O", 0.3783, 0.8081, 0.4217], ["O", 0.9234, 0.2443, 0.2474], ["O", 0.3197, 0.3503, 0.7332], ["Hf", 0.0251, 0.3408, 0.3759], ["O", 0.6612, 0.671, 0.8232], ["O", 0.6605, 0.1443, 0.5367], ["O", 0.2635, 0.4544, 0.9806], ["Hf", 0.3501, 0.8818, 0.577], ["Al", 0.6262, 0.7531, 0.5514], ["O", 0.868, 0.8253, 0.7406], ["O", 0.0292, 0.9408, 0.3501], ["Al", 0.954, 0.0831, 0.299], ["O", 0.9672, 0.7237, 0.1868], ["O", 0.541, 0.6188, 0.62], ["O", 0.8509, 0.6637, 0.9484], ["Hf", 0.804, 0.734, 0.1068], ["Al", 0.5142, 0.1466, 0.4851], ["Hf", 0.6281, 0.009, 0.6699], ["Al", 0.6741, 0.5607, 0.701], ["Al", 0.113, 0.0843, 0.5443], ["Al", 0.9644, 0.9515, 0.7542], ["O", 0.9319, 0.491, 0.3349], ["O", 0.0679, 0.3827, 0.8242], ["O", 0.7454, 0.6598, 0.5911], ["O", 0.7017, 0.909, 0.5386], ["Al", 0.276, 0.6106, 0.0098], ["O", 0.2788, 0.7061, 0.5876], ["O", 0.6799, 0.1363, 0.9301], ["Hf", 0.8385, 0.1854, 0.847], ["O", 0.5831, 0.4376, 0.0035], ["O", 0.186, 0.4973, 0.3575], ["O", 0.4109, 0.663, 0.074], ["O", 0.018, 0.158, 0.4374], ["Al", 0.4868, 0.7626, 0.3238], ["O", 0.4456, 0.041, 0.5897], ["O", 0.3237, 0.0497, 0.8369], ["O", 0.2021, 0.959, 0.5073], ["O", 0.6824, 0.0254, 0.1759], ["Hf", 0.1662, 0.7086, 0.7302], ["O", 0.822, 0.0519, 0.3848], ["O", 0.1967, 0.5864, 0.1434], ["Hf", 0.632, 0.9887, 0.009], ["O", 0.9306, 0.0322, 0.8853], ["O", 0.6155, 0.7742, 0.4], ["O", 0.5021, 0.8641, 0.9612], ["O", 0.5224, 0.8383, 0.6417], ["O", 0.0871, 0.8712, 0.8082], ["O", 0.8301, 0.4262, 0.1052]]}, "structure_after_r2scan": {"lattice_angstrom": [[11.908, 0.072, 0.12], [0.072, 11.092, 0.052], [0.12, 0.052, 10.848]], "sites_fractional": [["O", 0.2221, 0.1993, 0.6119], ["O", 0.8982, 0.2655, 0.7165], ["O", 0.4216, 0.593, 0.8037], ["O", 0.7368, 0.8476, 0.0071], ["Hf", 0.9675, 0.4323, 0.7197], ["Hf", 0.7729, 0.3814, 0.2927], ["Al", 0.4101, 0.7983, 0.0582], ["Hf", 0.7401, 0.4889, 0.9614], ["O", 0.6764, 0.2565, 0.23], ["O", 0.3393, 0.5168, 0.5191], ["O", 0.8098, 0.8516, 0.254], ["Hf", 0.5057, 0.7443, 0.7793], ["O", 0.4104, 0.392, 0.2004], ["O", 0.5427, 0.1467, 0.7577], ["O", 0.3496, 0.9531, 0.0467], ["Hf", 0.2474, 0.3754, 0.1865], ["Al", 0.7622, 0.7691, 0.8532], ["O", 0.7745, 0.0838, 0.6889], ["O", 0.2697, 0.7512, 0.004], ["Al", 0.2083, 0.447, 0.8512], ["O", 0.4473, 0.6244, 0.3076], ["Al", 0.9604, 0.8587, 0.2553], ["O", 0.4572, 0.1588, 0.3261], ["Hf", 0.5766, 0.2508, 0.9202], ["O", 0.5051, 0.1411, 0.0652], ["O", 0.7412, 0.3075, 0.9056], ["Hf", 0.2886, 0.6416, 0.3865], ["O", 0.812, 0.4885, 0.7763], ["O", 0.5941, 0.4163, 0.7246], ["O", 0.0263, 0.8397, 0.5895], ["O", 0.2254, 0.222, 0.1085], ["O", 0.1489, 0.0277, 0.9868], ["O", 0.9908, 0.6071, 0.6462], ["Al", 0.0084, 0.0576, 0.0161], ["O", 0.6582, 0.8705, 0.7827], ["O", 0.5077, 0.843, 0.1684], ["O", 0.6451, 0.4834, 0.3164], ["O", 0.4305, 0.2918, 0.5621], ["O", 0.0704, 0.4229, 0.1782], ["Hf", 0.5315, 0.5107, 0.1783], ["Hf", 0.0543, 0.611, 0.274], ["Hf", 0.3687, 0.1958, 0.7215], ["O", 0.9629, 0.0061, 0.1619], ["Hf", 0.8791, 0.1639, 0.5602], ["O", 0.9565, 0.732, 0.391], ["O", 0.1919, 0.5922, 0.7962], ["O", 0.6814, 0.6031, 0.1107], ["O", 0.3383, 0.8303, 0.7471], ["Hf", 0.4484, 0.4837, 0.6668], ["O", 0.4022, 0.2594, 0.8971], ["Hf", 0.8855, 0.7381, 0.5616], ["Al", 0.9656, 0.3282, 0.1057], ["Hf", 0.328, 0.1267, 0.0094], ["O", 0.1607, 0.7551, 0.3268], ["O", 0.066, 0.3755, 0.5714], ["O", 0.8502, 0.3163, 0.4588], ["O", 0.006, 0.0587, 0.6508], ["Hf", 0.7125, 0.9547, 0.3686], ["Al", 0.5634, 0.1615, 0.2188], ["O", 0.9531, 0.2093, 0.9971], ["Hf", 0.2363, 0.3708, 0.5317], ["Hf", 0.2393, 0.901, 0.8987], ["O", 0.2019, 0.3121, 0.3626], ["Al", 0.1162, 0.8527, 0.4512], ["O", 0.3792, 0.8149, 0.4054], ["O", 0.9519, 0.2443, 0.2475], ["O", 0.2968, 0.3826, 0.7288], ["Hf", 0.0224, 0.3597, 0.3838], ["O", 0.6585, 0.6444, 0.8283], ["O", 0.6168, 0.0749, 0.4891], ["O", 0.2564, 0.46, 0.0013], ["Hf", 0.3515, 0.8904, 0.5694], ["Al", 0.6362, 0.7418, 0.5363], ["O", 0.873, 0.8103, 0.7466], ["O", 0.0351, 0.9506, 0.358], ["Al", 0.9695, 0.0907, 0.3079], ["O", 0.9766, 0.7298, 0.1529], ["O", 0.5496, 0.6263, 0.6125], ["O", 0.8411, 0.6541, 0.9506], ["Hf", 0.8038, 0.7197, 0.1154], ["Al", 0.4825, 0.1596, 0.4785], ["Hf", 0.6227, 0.0075, 0.6697], ["Al", 0.687, 0.5411, 0.6989], ["Al", 0.1246, 0.0986, 0.5573], ["Al", 0.9774, 0.9265, 0.7474], ["O", 0.9208, 0.4982, 0.3289], ["O", 0.0678, 0.3986, 0.8519], ["O", 0.7493, 0.6297, 0.5759], ["O", 0.749, 0.8618, 0.536], ["Al", 0.2944, 0.6017, 0.0521], ["O", 0.2253, 0.7407, 0.5476], ["O", 0.6837, 0.0911, 0.9376], ["Hf", 0.8325, 0.1623, 0.8588], ["O", 0.5842, 0.4165, 0.0136], ["O", 0.1401, 0.5244, 0.4134], ["O", 0.4367, 0.6343, 0.0718], ["O", 0.0328, 0.1691, 0.4467], ["Al", 0.4929, 0.7738, 0.31], ["O", 0.4146, 0.0577, 0.5871], ["O", 0.3047, 0.0634, 0.8294], ["O", 0.2038, 0.9712, 0.5144], ["O", 0.6393, 0.0188, 0.2116], ["Hf", 0.1248, 0.7072, 0.6929], ["O", 0.8412, 0.0664, 0.4003], ["O", 0.2353, 0.5783, 0.2056], ["Hf", 0.6047, 0.9566, 0.0381], ["O", 0.9319, 0.0083, 0.8854], ["O", 0.6168, 0.7909, 0.3832], ["O", 0.5032, 0.8403, 0.9357], ["O", 0.5263, 0.849, 0.61], ["O", 0.101, 0.8503, 0.8082], ["O", 0.8402, 0.4191, 0.1033]]}, "run_times": ["r²SCAN and HSE06 on the channel's crystal in our DFT code (8 atoms): 64 s on 16 vCPUs (AMD EPYC).", "melt, quench and vibrations of the glass with PET-MAD, 6 runs (112 atoms): 1,629 to 2,533 s each on 4 vCPUs (AMD EPYC).", "r²SCAN relaxation of the glass in our DFT code, 6 runs (112 atoms): 223 to 724 s each on 16 vCPUs (AMD EPYC, Intel Xeon).", "levels of the glass in our DFT code, once with HSE06 and twice with dielectric-dependent PBE0, 6 runs (112 atoms): 414 to 774 s each on 16 vCPUs (AMD EPYC, Intel Xeon).", "melt and quench of the insulator on the channel with PET-MAD, 10 runs (268 atoms): 626 to 1,908 s each on 16 vCPUs (AMD EPYC, Intel Xeon).", "r²SCAN relaxation of the stack in our DFT code, 10 runs (268 atoms): 408 to 962 s each on 16 vCPUs (AMD EPYC, Intel Xeon)."]}